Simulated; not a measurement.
{"series": "Light impurities in W₂C, between the sites", "what_changes": "the guest", "about": "These values are gathered from the members' own records, and the series may have further members that aren't given here. A pair of members is compared in the methods that have both. The methods disagree on it if two put it in opposite orders, each by more than any stated margin, and it's otherwise too close to tell if one is within that margin. Signs are counted likewise. A percentage is null where the mean size is within the margin. Agreement between methods doesn't show that they're right.", "quantities": [{"quantity": "the static solution energy from the guest's element, in eV", "methods_and_checks": ["Calculated in VASP, in an ideal crystal, at r²SCAN's structures, which began from learned potentials' searches. The other methods are single points. We found no sound measurement for this sort of guest and host, so these values are unchecked."], "members": [{"member": "H", "note": "The guest's element is taken as H₂ gas.", "r²SCAN": 0.61, "r²SCAN+rVV10": 0.56, "PBEsol": 0.35, "RPBE": 0.74}, {"member": "N", "note": "The guest's element is taken as N₂ gas. In its lowest form the guest has taken a host atom's site, and pushed that atom out. This crystal has empty places, and in the lowest interstitial at least one of its atoms has left its own site, which may take a high barrier. The values assume that such an atom stays near, though it may go off altogether and leave the guest with a vacancy. By the quicker settings, the guest in the undisturbed crystal lies about 0.2 eV higher, and would have a higher solution energy, a stronger binding to vacancies and perhaps a lower barrier, by up to that much. Its own record lists a doubt.", "r²SCAN": 0.95, "r²SCAN+rVV10": 0.79, "PBEsol": 0.6, "RPBE": 1.43}, {"member": "O", "note": "The guest's element is taken as O₂ gas.", "r²SCAN": -0.5, "r²SCAN+rVV10": -0.59, "PBEsol": -0.31, "RPBE": 0.18}, {"member": "F", "note": "The guest's element is taken as F₂ gas.", "r²SCAN": -0.09, "r²SCAN+rVV10": -0.17, "PBEsol": 0.42, "RPBE": 0.68}, {"member": "Cl", "note": "The guest's element is taken as Cl₂ gas.", "r²SCAN": 5.28, "r²SCAN+rVV10": 5.08, "PBEsol": 5.21, "RPBE": 5.79}], "agreement": {"margin": 0.03, "all methods": {"on_each_member's_sign": {"agree": 3, "disagree": 2}, "on_each_pair's_order": {"agree": 9, "disagree": 1}}, "r²SCAN+rVV10 against r²SCAN": {"on_each_member's_sign": {"agree": 5, "disagree": 0}, "on_each_pair's_order": {"agree": 10, "disagree": 0}, "mean_difference": -0.116, "mean_absolute_difference_as_percent_of_the_mean_size": 7.8, "mean_absolute_difference_in_changes_between_members_as_percent_of_their_mean_size": 3.0}, "PBEsol against r²SCAN": {"on_each_member's_sign": {"agree": 4, "disagree": 1}, "on_each_pair's_order": {"agree": 9, "disagree": 1}, "mean_difference": 0.004, "mean_absolute_difference_as_percent_of_the_mean_size": 18.6, "mean_absolute_difference_in_changes_between_members_as_percent_of_their_mean_size": 17.2}, "RPBE against r²SCAN": {"on_each_member's_sign": {"agree": 3, "disagree": 2}, "on_each_pair's_order": {"agree": 10, "disagree": 0}, "mean_difference": 0.514, "mean_absolute_difference_as_percent_of_the_mean_size": 34.6, "mean_absolute_difference_in_changes_between_members_as_percent_of_their_mean_size": 11.7}}}, {"quantity": "the static migration barrier in the easiest direction, in eV", "methods_and_checks": [{"for": ["H"], "about": "Calculated in VASP, in an ideal crystal, at r²SCAN's structures, which began from learned potentials' searches. The other methods are single points. A check against measurements of hydrogen in compounds had too few cases for a verdict."}, {"for": ["N", "O"], "about": "Calculated in VASP, in an ideal crystal, at r²SCAN's structures, which began from learned potentials' searches. The other methods are single points. A check against measurements of B, C, N or O in compounds had too few cases for a verdict."}, {"for": ["F", "Cl"], "about": "Calculated in VASP, in an ideal crystal, at r²SCAN's structures, which began from learned potentials' searches. The other methods are single points. We found no sound measurement for this sort of guest and host, so these values are unchecked."}], "members": [{"member": "H", "note": "With vacancies in equilibrium, r²SCAN has at most about 10^-2 of the guests as interstitials at 400 °C.", "r²SCAN": 0.33, "r²SCAN+rVV10": 0.36, "PBEsol": 0.45, "RPBE": 0.34}, {"member": "N", "note": "In its lowest form the guest has taken a host atom's site, and pushed that atom out. This crystal has empty places, and in the lowest interstitial at least one of its atoms has left its own site, which may take a high barrier. The values assume that such an atom stays near, though it may go off altogether and leave the guest with a vacancy. By the quicker settings, the guest in the undisturbed crystal lies about 0.2 eV higher, and would have a higher solution energy, a stronger binding to vacancies and perhaps a lower barrier, by up to that much. With vacancies in equilibrium, r²SCAN has at most about 10^-7 of the guests as interstitials at 400 °C. Its own record lists a doubt.", "r²SCAN": 0.99, "r²SCAN+rVV10": 1.03, "PBEsol": 1.28, "RPBE": 0.99}, {"member": "O", "note": "With vacancies in equilibrium, r²SCAN has at most about 10^-4 of the guests as interstitials at 400 °C.", "r²SCAN": 1.06, "r²SCAN+rVV10": 1.04, "PBEsol": 0.81, "RPBE": 0.87}, {"member": "F", "note": "With vacancies in equilibrium, r²SCAN has at most about 10^-4 of the guests as interstitials at 400 °C.", "r²SCAN": 1.33, "r²SCAN+rVV10": 1.34, "PBEsol": 1.04, "RPBE": 1.09}, {"member": "Cl", "note": "With vacancies in equilibrium, r²SCAN has at most about 10^-19 of the guests as interstitials at 400 °C. Its own record lists a doubt.", "r²SCAN": 1.25, "r²SCAN+rVV10": 1.28, "PBEsol": 0.89, "RPBE": 1.01}], "agreement": {"margin": 0.03, "all methods": {"on_each_member's_sign": {"agree": 5, "disagree": 0}, "on_each_pair's_order": {"agree": 7, "disagree": 3}}, "r²SCAN+rVV10 against r²SCAN": {"on_each_member's_sign": {"agree": 5, "disagree": 0}, "on_each_pair's_order": {"agree": 9, "disagree": 0, "too_close_to_tell": 1}, "mean_difference": 0.018, "mean_absolute_difference_as_percent_of_the_mean_size": 2.6, "mean_absolute_difference_in_changes_between_members_as_percent_of_their_mean_size": 6.2}, "PBEsol against r²SCAN": {"on_each_member's_sign": {"agree": 5, "disagree": 0}, "on_each_pair's_order": {"agree": 7, "disagree": 3}, "mean_difference": -0.098, "mean_absolute_difference_as_percent_of_the_mean_size": 26.4, "mean_absolute_difference_in_changes_between_members_as_percent_of_their_mean_size": 75.7}, "RPBE against r²SCAN": {"on_each_member's_sign": {"agree": 5, "disagree": 0}, "on_each_pair's_order": {"agree": 8, "disagree": 1, "too_close_to_tell": 1}, "mean_difference": -0.132, "mean_absolute_difference_as_percent_of_the_mean_size": 13.7, "mean_absolute_difference_in_changes_between_members_as_percent_of_their_mean_size": 32.7}}}, {"quantity": "log₁₀ of a lone interstitial's diffusivity in m²/s, in the fastest direction at 400 °C, by transition-state theory with the guest's own vibrations", "methods_and_checks": [{"for": ["H"], "about": "Calculated in VASP, in an ideal crystal, at r²SCAN's structures, which began from learned potentials' searches. The other methods are single points. A check against measurements of hydrogen in compounds had too few cases for a verdict."}, {"for": ["N", "O"], "about": "Calculated in VASP, in an ideal crystal, at r²SCAN's structures, which began from learned potentials' searches. The other methods are single points. A check against measurements of B, C, N or O in compounds had too few cases for a verdict."}, {"for": ["F", "Cl"], "about": "Calculated in VASP, in an ideal crystal, at r²SCAN's structures, which began from learned potentials' searches. The other methods are single points. We found no sound measurement for this sort of guest and host, so these values are unchecked."}], "members": [{"member": "H", "note": "With vacancies in equilibrium, r²SCAN has at most about 10^-2 of the guests as interstitials at 400 °C.", "r²SCAN": -9.8, "r²SCAN+rVV10": -10.0, "PBEsol": -10.7, "RPBE": -9.9}, {"member": "N", "note": "In its lowest form the guest has taken a host atom's site, and pushed that atom out. This crystal has empty places, and in the lowest interstitial at least one of its atoms has left its own site, which may take a high barrier. The values assume that such an atom stays near, though it may go off altogether and leave the guest with a vacancy. By the quicker settings, the guest in the undisturbed crystal lies about 0.2 eV higher, and would have a higher solution energy, a stronger binding to vacancies and perhaps a lower barrier, by up to that much. With vacancies in equilibrium, r²SCAN has at most about 10^-7 of the guests as interstitials at 400 °C. Its own record lists a doubt.", "r²SCAN": -14.6, "r²SCAN+rVV10": -14.9, "PBEsol": -16.6, "RPBE": -14.5}, {"member": "O", "note": "With vacancies in equilibrium, r²SCAN has at most about 10^-4 of the guests as interstitials at 400 °C.", "r²SCAN": -14.6, "r²SCAN+rVV10": -14.5, "PBEsol": -12.7, "RPBE": -13.2}, {"member": "F", "note": "With vacancies in equilibrium, r²SCAN has at most about 10^-4 of the guests as interstitials at 400 °C.", "r²SCAN": -16.6, "r²SCAN+rVV10": -16.7, "PBEsol": -14.4, "RPBE": -14.8}, {"member": "Cl", "note": "With vacancies in equilibrium, r²SCAN has at most about 10^-19 of the guests as interstitials at 400 °C. Its own record lists a doubt.", "r²SCAN": -15.8, "r²SCAN+rVV10": -16.0, "PBEsol": -13.1, "RPBE": -13.9}], "agreement": {"margin": 0.3, "all methods": {"on_each_member's_sign": {"agree": 5, "disagree": 0}, "on_each_pair's_order": {"agree": 7, "disagree": 2, "too_close_to_tell": 1}}, "r²SCAN+rVV10 against r²SCAN": {"on_each_member's_sign": {"agree": 5, "disagree": 0}, "on_each_pair's_order": {"agree": 9, "disagree": 0, "too_close_to_tell": 1}, "mean_difference": -0.14, "mean_absolute_difference_as_percent_of_the_mean_size": 1.3, "mean_absolute_difference_in_changes_between_members_as_percent_of_their_mean_size": 6.1}, "PBEsol against r²SCAN": {"on_each_member's_sign": {"agree": 5, "disagree": 0}, "on_each_pair's_order": {"agree": 7, "disagree": 2, "too_close_to_tell": 1}, "mean_difference": 0.78, "mean_absolute_difference_as_percent_of_the_mean_size": 13.6, "mean_absolute_difference_in_changes_between_members_as_percent_of_their_mean_size": 84.5}, "RPBE against r²SCAN": {"on_each_member's_sign": {"agree": 5, "disagree": 0}, "on_each_pair's_order": {"agree": 7, "disagree": 1, "too_close_to_tell": 2}, "mean_difference": 1.02, "mean_absolute_difference_as_percent_of_the_mean_size": 7.4, "mean_absolute_difference_in_changes_between_members_as_percent_of_their_mean_size": 38.5}}}]}